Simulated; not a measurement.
{"formula": "BaICl", "space_group": "Pnma", "property": "electric field gradients and quadrupole couplings", "method": {"name": "r²SCAN+rVV10", "program": "dft", "known_error": "In our tests on 74 crystals, 83 quadrupole couplings of various elements lay typically 10% from the measured ones, and within 25% four times in five, though small ones can be far off."}, "notes": ["The gradients are for atoms at rest. Vzz is the tensor's principal value of largest size. A coupling is the size of eQVzz/h, for the isotope's tabulated quadrupole moment Q (Stone, IAEA, INDC(NDS)-0833, 2021).", "Spin–orbit coupling is left out, which can move the gradients at and beside I. In our tests it moved some heavy elements' by next to nothing, and Bi's in Bi₂Se₃ by over half.", "The remaining notes are on the crystal's structure and ground state.", "The gap of a halide in r²SCAN+rVV10 is typically 25 to 35% too narrow, by our tests.", "With spin–orbit coupling a gap in r²SCAN+rVV10 is usually too narrow, so it needn't be nearer the real one than the gap without."], "values": {"sites": {"Ba": {"Vzz_1e21_V_per_m2": 2.2, "asymmetry": 0.45, "isotope": "137Ba", "quadrupole_coupling_size_MHz": 12.5, "highest_NQR_line_MHz": 6.47}, "I": {"Vzz_1e21_V_per_m2": -7.1, "asymmetry": 0.01, "isotope": "127I", "quadrupole_coupling_size_MHz": 118, "highest_NQR_line_MHz": 35.4}, "Cl": {"Vzz_1e21_V_per_m2": 1.12, "asymmetry": 0.1, "Vzz_axis": "at 53° to its shortest bond (to Ba)", "isotope": "35Cl", "quadrupole_coupling_size_MHz": 2.21, "highest_NQR_line_MHz": 1.11}}}, "structure": {"cell": {"a": 8.538, "b": 4.984, "c": 9.67}, "sites": [["Ba", "4c", 0.2185, 0.25, 0.1201], ["I", "4c", 0.4763, 0.25, 0.8284], ["Cl", "4c", 0.3548, 0.25, 0.4326]], "relaxed_in": "r²SCAN+rVV10", "starting_structure": "a guess, made by putting other elements into another crystal's structure, and relaxing or resizing it with learned potentials"}, "ground_state": {"method": "r²SCAN+rVV10", "program": "dft", "energy_above_hull_meV_per_atom": 0, "magnetic_order": "none"}, "notes_on_the_results": {"notes": ["Among the atoms of Cl, Vzz lies along 2 different directions.", "By Löwdin's projections, Cl's p orbital along the axis of Vzz holds 1.82 electrons, and the two across it 1.84 each on average. These counts move charge from anions to cations, so they compare only between sites with like neighbours, and to about 0.03 electron. In our tests an imbalance of under 0.2 electron followed the gradient poorly."]}, "run_times": {"this_property": ["r²SCAN+rVV10 single point with electric field gradients (12 atoms, 108 k-points): 49 s on 4 vCPUs (Intel Xeon).", "r²SCAN+rVV10 single point (12 atoms, 108 k-points): 81 s on 4 vCPUs (Intel Xeon).", "Together these used 8.7 vCPU-minutes."]}}